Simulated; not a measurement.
{"formula": "CuZn3InS5", "space_group": "P1", "property": "band gap under pressure", "method": {"name": "r²SCAN, from cells of slightly less and more volume with the shape and atoms relaxed, at 0 K", "program": "dft", "known_error": "In our tests of r²SCAN on nine mostly stiff crystals without moments, the gap's dE/d ln V was on average 1.0 eV from the measured one and its dE/dP 7 meV per GPa, though a soft crystal's error per GPa can be many times that."}, "notes": ["The remaining notes are on the crystal's structure and ground state.", "r²SCAN puts Cu's and Ag's filled d levels too high, so such a compound's gap is typically 0.6 to 1.1 eV too narrow, and can close."], "structure": {"cell": {"a": 6.321, "b": 6.658, "c": 10.172, "alpha": 109.11, "beta": 90.02, "gamma": 89.97}, "sites": [["Cu", "1a", 0, 0, 0], ["Cu", "1a", 0.4993, 0.8712, 0.3973], ["Zn", "1a", 0.0033, 0.2028, 0.4015], ["Zn", "1a", 0.4972, 0.265, 0.2067], ["Zn", "1a", 0.496, 0.4629, 0.5892], ["Zn", "1a", 0.4987, 0.6697, 0.0017], ["Zn", "1a", 0.9903, 0.4022, 0.7944], ["Zn", "1a", 0.9972, 0.7995, 0.598], ["In", "1a", 0.499, 0.0616, 0.7994], ["In", "1a", 0.9978, 0.5984, 0.1997], ["S", "1a", 0.3627, 0.9988, 0.0099], ["S", "1a", 0.3657, 0.4143, 0.7971], ["S", "1a", 0.3674, 0.7907, 0.5868], ["S", "1a", 0.3694, 0.1957, 0.3999], ["S", "1a", 0.3907, 0.6001, 0.2006], ["S", "1a", 0.8624, 0.88, 0.4077], ["S", "1a", 0.8675, 0.2478, 0.1984], ["S", "1a", 0.8677, 0.6714, 0.9895], ["S", "1a", 0.8672, 0.4698, 0.5974], ["S", "1a", 0.8913, 0.0678, 0.8014]], "relaxed_in": "r²SCAN", "starting_structure": "a calculated one from the Materials Project"}, "values": {"gap_slope_with_pressure_meV_per_GPa": 57.8, "gap_slope_with_log_volume_eV": -4.38, "least_direct_gap_slope_with_log_volume_eV": -4.38, "hydrostatic_bulk_modulus_GPa": 75.8}, "ground_state": {"method": "r²SCAN", "program": "dft", "energy_above_hull_meV_per_atom": 11, "band_gap_eV": 1.31, "magnetic_order": "none"}, "notes_on_the_results": {"notes": ["With 2% less and more volume (steps of 0.02 in ln V), and the shape and atoms relaxed, the pressure changes by +1.58 and −1.45 GPa, which is a bulk modulus of 75.8 GPa. Each 1% of volume changes a by 0.30%, b by 0.35% and c by 0.35%, and the angles too.", "The r²SCAN gap changes by +88 meV when squeezed and by −87 meV when stretched, so dE/d ln V is −4.38 eV and dE/dP is 57.8 meV per GPa.", "The gap stays direct, so the least direct gap has nearly the same slope."]}, "run_times": {"this_property": ["r²SCAN relaxation in a fixed cell, 9 runs (20 atoms, 96 k-points): from 43 s to 86 s (both of those: 4 steps) on 16 vCPUs (AMD EPYC), summing to 9.7 min.", "r²SCAN single point with band energies, 3 runs (20 atoms, 24 k-points, bands at 61 k-points): 19 to 24 s each on 16 vCPUs (AMD EPYC), summing to 65 s.", "Together these used 2.9 vCPU-hours."]}}